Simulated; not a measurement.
{"material": "amorphous SiO₂/largely crystalline HfO₂ with an oxide layer of 50% Mo and 50% Ta", "family": "dipole layers between amorphous silica and largely crystalline hafnia", "design": {"dopant": "Mo", "codopant": "Ta", "share": 50}, "added_cations_1e14_per_cm2": {"Mo": 3.63, "Ta": 3.63}, "method": "Learned potentials made this structure. NEP89 quenched the two films, and PET-MAD relaxed them, and then, with every mass set to 25 u, melted the middle of the stack at 5000 K, held it at 3200 K for 4.5 ps, cooled it to 1400 K in 9 ps and then to 100 K, and relaxed it. r²SCAN at 500 eV (PAW, Γ point, dipole correction) then relaxed it for up to 12 steps, towards 0.12 eV/Å. Atoms tagged 0 stayed where the potentials put them, and those tagged 2 moved as one body. The undoped stacks' and crystalline oxides' values were calculated beforehand in the DFT code, with the same PAW files. A threshold shift is the vacuum step of a blank, which is the same stack with a layer of HfO₂, less this stack's.", "check_against_measurements": "This method missed its check: for six elements, differences between mean shifts were 0.32 V off, where 0.25 was allowed and predicting no change gives 0.44. That supports a large change's direction, and not its size. The other quantities are unchecked. No measured shift was compared for Mo.", "limits": "There is no silicon channel, gate metal or fixed charge, and the layer was put at the interface by hand. The potentials have no explicit long-range electrostatics. PET-MAD's energies favour large dipoles more than r²SCAN's do, so it probably exaggerates differences between layers. The slab's free faces can set its gap. The melt's height is fixed by an assumed volume for each oxide, which the added thickness mostly repeats.", "note": "This is one small glass. Its step scatters from glass to glass by 0.6 to 1.2 V, depending on the layer, so only the mean of many is a prediction. A state's shares are as the DFT code divides it among the atoms, and another division would give other shares.", "zero_of_the_shifts": "The blank only adds HfO₂ to HfO₂, which should shift nothing, yet its vacuum step lies 0.26 ± 0.05 V from that of the stack with no layer, for an unknown cause. So the zero of these shifts is unsure by about that much, and those from the blank were mostly more negative than the measured ones.", "threshold_shift_of_all_cells_V": {"mean": -0.344, "standard_error": 0.074, "cells": 125, "mean_from_the_stack_with_no_layer": -0.078}, "r2SCAN": {"vacuum_step_hafnia_less_silica_eV": -1.013, "slab_gap_eV": 2.871, "highest_filled_state_shares": {"O": 0.94, "Si": 0.0, "Hf": 0.04, "Mo": 0.0, "Ta": 0.02}, "lowest_empty_state_shares": {"O": 0.38, "Si": 0.01, "Hf": 0.02, "Mo": 0.53, "Ta": 0.06}, "threshold_shift_V": -0.663, "largest_force_left_eV_per_angstrom": 0.083, "dopants": {"Mo": {"effective_coordination_number": 3.79, "oxygen_bond_angstrom": 1.771, "share_of_its_oxygens_on_Si": 0.19, "share_of_its_oxygens_on_Hf": 0.25}, "Ta": {"effective_coordination_number": 4.83, "oxygen_bond_angstrom": 1.928, "share_of_its_oxygens_on_Si": 0.37, "share_of_its_oxygens_on_Hf": 0.37}}, "Si_O_Si_bridges": 43, "oxygens_on_one_Si": 10, "O_O_bonds": 0}, "structure_from_the_learned_potentials": {"cell_angstrom": [10.5, 10.5, 30.0], "elements": "O O O O Si O O Si Si Si O O Si O O O O Si Si O O O O O Si Si O Si O O O O O Si Si Si O Si Si Si Si O O O O O O Si O O O O O O O O O O Si Si Si O O Si O O Si O O O Si O O O Hf O O Hf O O O Hf O O Hf O Hf Hf O O O O Hf Hf Hf O O O Hf Hf O O O O O O O Hf Hf Hf Hf O O Hf Hf O O O O Hf O O Hf Hf O Hf O Hf O O O Hf O O O O O O Hf O O O O O O O Mo Ta Ta Ta O O O O O O O O O Mo Ta Mo O O O Mo O O O O O O O O", "tags": "010010111110011101101110100110101000000001110010011010100001000001101110212112121222212221121112211222222211111112221111121121121212121222221211111111111111111111111111111111", "positions_angstrom": [[6.782, 2.084, 7.291], [0.833, 5.856, 10.276], [2.41, 1.189, 8.088], [6.141, 0.869, 5.051], [2.418, 4.948, 12.783], [6.708, 7.78, 6.32], [5.148, 7.578, 11.844], [0.068, 1.987, 10.775], [10.191, 4.962, 9.546], [6.404, 8.56, 11.627], [2.94, 3.527, 12.195], [4.824, 8.987, 5.172], [7.979, 6.825, 6.738], [5.11, 2.109, 11.788], [4.687, 6.156, 9.675], [8.755, 5.684, 9.94], [10.348, 5.186, 7.973], [2.44, 0.427, 9.508], [8.561, 7.312, 9.681], [9.706, 1.882, 7.694], [1.484, 1.299, 10.452], [7.116, 8.655, 13.052], [9.797, 7.954, 10.54], [5.014, 4.557, 7.488], [5.245, 0.832, 10.807], [10.426, 5.354, 6.358], [1.465, 5.712, 5.906], [0.57, 1.558, 13.858], [2.07, 9.385, 9.165], [2.702, 5.34, 8.184], [10.307, 3.452, 10.124], [10.083, 3.88, 5.801], [0.085, 2.075, 12.402], [9.359, 0.531, 8.528], [7.016, 2.098, 5.678], [4.957, 0.007, 5.78], [5.346, 5.989, 5.23], [6.513, 0.741, 8.148], [1.21, 9.049, 7.812], [5.143, 7.518, 5.839], [9.977, 2.309, 6.147], [7.233, 7.947, 10.373], [9.244, 1.395, 17.561], [0.845, 5.205, 12.765], [9.336, 6.486, 5.862], [7.905, 10.429, 8.167], [3.824, 0.357, 10.278], [2.366, 6.455, 7.057], [0.948, 1.643, 5.812], [5.957, 10.075, 11.445], [6.141, 1.313, 9.578], [7.331, 5.355, 6.927], [9.666, 1.712, 14.709], [8.602, 1.874, 5.338], [4.052, 3.613, 9.801], [1.222, 7.476, 7.602], [6.362, 3.542, 5.278], [3.753, 7.246, 6.703], [2.174, 0.802, 6.492], [4.562, 6.213, 11.295], [5.979, 4.816, 6.208], [10.334, 9.829, 8.087], [5.356, 10.391, 7.377], [4.13, 4.898, 8.805], [1.809, 9.721, 6.464], [3.03, 6.139, 11.829], [4.364, 3.478, 11.406], [3.577, 0.885, 5.672], [9.468, 0.977, 10.097], [5.224, 4.806, 11.832], [0.626, 9.021, 14.096], [8.545, 7.534, 8.057], [7.658, 5.588, 23.122], [7.63, 10.091, 19.404], [2.406, 6.707, 23.419], [2.333, 6.968, 21.207], [9.328, 4.207, 21.066], [9.408, 1.456, 23.42], [6.769, 2.101, 18.802], [7.656, 8.114, 22.93], [0.575, 4.598, 19.325], [4.156, 4.124, 24.519], [4.148, 2.867, 22.936], [5.907, 8.08, 24.882], [2.406, 1.458, 23.42], [0.919, 8.372, 15.538], [5.909, 6.706, 23.414], [4.156, 9.373, 24.517], [2.409, 5.273, 24.949], [2.432, 1.772, 21.306], [1.851, 6.558, 17.402], [0.654, 8.114, 22.933], [7.706, 8.491, 20.837], [2.488, 0.491, 19.665], [4.212, 3.114, 20.817], [5.91, 5.272, 24.942], [0.655, 2.864, 22.938], [7.58, 7.045, 19.452], [5.788, 0.371, 19.674], [5.908, 1.456, 23.419], [9.408, 2.828, 24.89], [2.404, 8.08, 24.888], [5.907, 0.02, 24.945], [2.408, 0.022, 24.946], [4.156, 0.341, 23.126], [7.656, 2.864, 22.934], [5.975, 1.679, 21.27], [9.314, 5.732, 19.616], [7.652, 3.062, 20.791], [0.638, 3.123, 20.737], [4.15, 8.31, 20.804], [4.144, 6.76, 19.365], [5.869, 9.46, 21.127], [0.657, 9.369, 24.517], [7.658, 9.368, 24.515], [9.408, 0.019, 24.947], [2.577, 4.265, 20.684], [2.503, 9.533, 21.176], [5.848, 6.998, 21.332], [9.67, 0.22, 19.283], [9.407, 6.994, 21.299], [7.658, 0.339, 23.128], [2.194, 5.888, 19.453], [5.962, 5.787, 19.723], [9.406, 8.077, 24.885], [0.722, 8.438, 20.88], [6.618, 6.616, 14.649], [7.659, 4.122, 24.515], [9.503, 9.51, 20.97], [9.406, 5.271, 24.944], [4.801, 2.678, 16.545], [0.658, 4.121, 24.522], [9.492, 6.05, 17.659], [5.906, 2.832, 24.887], [4.165, 9.685, 19.241], [0.658, 0.338, 23.127], [0.659, 5.586, 23.128], [2.406, 2.831, 24.892], [9.409, 6.705, 23.415], [4.148, 8.116, 22.932], [9.231, 1.688, 20.964], [4.156, 5.59, 23.127], [9.596, 9.07, 17.861], [2.51, 0.983, 17.287], [3.962, 6.613, 15.978], [4.775, 4.167, 18.932], [5.689, 6.82, 16.188], [6.059, 3.458, 17.698], [0.273, 6.834, 11.821], [10.352, 7.604, 17.107], [9.16, 6.492, 12.814], [2.514, 3.893, 16.793], [6.195, 5.497, 17.36], [5.984, 8.334, 16.862], [0.574, 5.364, 15.447], [0.532, 7.158, 19.328], [7.288, 0.511, 15.782], [1.227, 8.101, 12.848], [5.913, 4.289, 21.152], [8.424, 1.719, 16.053], [8.306, 7.604, 14.048], [3.121, 1.878, 15.951], [1.128, 0.044, 13.871], [3.844, 0.727, 14.976], [4.156, 1.704, 19.384], [2.178, 5.397, 15.971], [7.521, 3.275, 16.289], [0.95, 9.729, 19.276], [3.0, 5.096, 14.285], [7.575, 4.427, 19.186], [1.697, 2.369, 14.729], [8.903, 7.52, 15.784], [0.754, 1.698, 19.365], [9.533, 9.06, 13.789]]}, "structure_after_r2SCAN": {"cell_angstrom": [10.5, 10.5, 30.0], "elements": "O O O O Si O O Si Si Si O O Si O O O O Si Si O O O O O Si Si O Si O O O O O Si Si Si O Si Si Si Si O O O O O O Si O O O O O O O O O O Si Si Si O O Si O O Si O O O Si O O O Hf O O Hf O O O Hf O O Hf O Hf Hf O O O O Hf Hf Hf O O O Hf Hf O O O O O O O Hf Hf Hf Hf O O Hf Hf O O O O Hf O O Hf Hf O Hf O Hf O O O Hf O O O O O O Hf O O O O O O O Mo Ta Ta Ta O O O O O O O O O Mo Ta Mo O O O Mo O O O O O O O O", "tags": "010010111110011101101110100110101000000001110010011010100001000001101110212112121222212221121112211222222211111112221111121121121212121222221211111111111111111111111111111111", "positions_angstrom": [[6.782, 2.084, 7.291], [0.762, 5.869, 10.307], [2.41, 1.189, 8.088], [6.141, 0.869, 5.051], [2.376, 4.932, 12.804], [6.708, 7.78, 6.32], [5.041, 7.63, 11.804], [0.039, 1.981, 10.791], [10.16, 4.955, 9.548], [6.346, 8.551, 11.604], [2.936, 3.523, 12.216], [4.824, 8.987, 5.172], [7.979, 6.825, 6.738], [5.122, 2.132, 11.784], [4.659, 6.162, 9.675], [8.707, 5.662, 9.918], [10.348, 5.186, 7.973], [2.43, 0.437, 9.515], [8.514, 7.295, 9.686], [9.706, 1.882, 7.694], [1.459, 1.31, 10.443], [7.05, 8.581, 13.03], [9.713, 7.926, 10.601], [5.014, 4.557, 7.488], [5.243, 0.848, 10.808], [10.426, 5.354, 6.358], [1.465, 5.712, 5.906], [0.477, 1.533, 13.902], [2.071, 9.392, 9.164], [2.702, 5.34, 8.184], [10.279, 3.448, 10.137], [10.083, 3.88, 5.801], [0.042, 2.035, 12.42], [9.359, 0.531, 8.528], [7.016, 2.098, 5.678], [4.957, 0.007, 5.78], [5.346, 5.989, 5.23], [6.513, 0.741, 8.148], [1.21, 9.049, 7.812], [5.143, 7.518, 5.839], [9.977, 2.309, 6.147], [7.158, 7.907, 10.347], [9.054, 1.266, 17.589], [0.794, 5.141, 12.762], [9.336, 6.486, 5.862], [7.905, 10.429, 8.167], [3.812, 0.386, 10.291], [2.366, 6.455, 7.057], [0.948, 1.643, 5.812], [5.968, 10.087, 11.423], [6.127, 1.325, 9.568], [7.331, 5.355, 6.927], [9.577, 1.724, 14.755], [8.602, 1.874, 5.338], [4.047, 3.621, 9.81], [1.222, 7.476, 7.602], [6.362, 3.542, 5.278], [3.753, 7.246, 6.703], [2.174, 0.802, 6.492], [4.497, 6.233, 11.293], [5.979, 4.816, 6.208], [10.334, 9.829, 8.087], [5.356, 10.391, 7.377], [4.13, 4.898, 8.805], [1.809, 9.721, 6.464], [2.972, 6.125, 11.838], [4.354, 3.496, 11.419], [3.577, 0.885, 5.672], [9.448, 0.97, 10.098], [5.192, 4.841, 11.841], [0.499, 8.978, 14.182], [8.545, 7.534, 8.057], [7.438, 5.564, 23.218], [7.413, 10.041, 19.498], [2.186, 6.684, 23.515], [2.111, 6.937, 21.296], [9.101, 4.187, 21.14], [9.188, 1.432, 23.516], [6.585, 2.066, 18.927], [7.436, 8.091, 23.026], [0.37, 4.567, 19.429], [3.936, 4.1, 24.615], [3.928, 2.843, 23.032], [5.686, 8.056, 24.978], [2.186, 1.435, 23.516], [0.776, 8.376, 15.65], [5.688, 6.682, 23.51], [3.936, 9.349, 24.613], [2.189, 5.25, 25.045], [2.197, 1.755, 21.396], [1.691, 6.517, 17.493], [0.433, 8.09, 23.029], [7.49, 8.456, 20.932], [2.27, 0.461, 19.768], [4.011, 3.086, 20.914], [5.69, 5.248, 25.038], [0.434, 2.841, 23.034], [7.367, 7.008, 19.541], [5.579, 0.333, 19.783], [5.687, 1.432, 23.515], [9.187, 2.805, 24.986], [2.184, 8.057, 24.984], [5.686, -0.004, 25.041], [2.188, -0.002, 25.042], [3.936, 0.318, 23.222], [7.436, 2.84, 23.03], [5.765, 1.653, 21.373], [9.111, 5.703, 19.692], [7.437, 3.035, 20.887], [0.423, 3.085, 20.827], [3.932, 8.285, 20.902], [3.934, 6.722, 19.465], [5.651, 9.435, 21.234], [0.436, 9.346, 24.613], [7.437, 9.345, 24.611], [9.187, -0.005, 25.043], [2.381, 4.237, 20.766], [2.287, 9.51, 21.276], [5.639, 6.975, 21.421], [9.453, 0.178, 19.368], [9.2, 6.967, 21.38], [7.437, 0.316, 23.224], [1.99, 5.852, 19.543], [5.746, 5.766, 19.817], [9.186, 8.054, 24.981], [0.505, 8.408, 20.975], [6.45, 6.655, 14.724], [7.438, 4.098, 24.611], [9.286, 9.479, 21.056], [9.186, 5.248, 25.04], [4.658, 2.639, 16.665], [0.437, 4.097, 24.618], [9.325, 5.986, 17.72], [5.686, 2.808, 24.983], [3.953, 9.646, 19.342], [0.437, 0.314, 23.223], [0.439, 5.562, 23.224], [2.185, 2.807, 24.988], [9.189, 6.681, 23.511], [3.928, 8.092, 23.028], [9.02, 1.661, 21.054], [3.936, 5.566, 23.223], [9.4, 8.979, 17.959], [2.334, 1.005, 17.376], [3.763, 6.748, 15.99], [4.604, 4.111, 19.023], [5.508, 6.845, 16.253], [5.933, 3.44, 17.808], [0.171, 6.785, 11.895], [10.198, 7.546, 17.197], [9.059, 6.41, 12.872], [2.396, 3.913, 16.764], [5.946, 5.483, 17.404], [5.851, 8.33, 16.963], [0.5, 5.464, 15.411], [0.33, 7.125, 19.403], [7.181, 0.46, 15.72], [1.119, 8.032, 12.959], [5.718, 4.269, 21.248], [8.292, 1.671, 16.069], [8.197, 7.538, 14.094], [2.991, 1.866, 16.04], [0.993, 0.001, 13.933], [3.708, 0.678, 15.103], [3.946, 1.662, 19.507], [2.088, 5.449, 15.985], [7.37, 3.203, 16.378], [0.733, 9.703, 19.375], [2.938, 5.106, 14.309], [7.36, 4.401, 19.242], [1.615, 2.35, 14.746], [8.785, 7.436, 15.825], [0.532, 1.674, 19.447], [9.409, 9.002, 13.854]]}, "run_times": ["melt and quench of 2 cells with the learned potential PET-MAD, 64 runs (174 atoms): 3,138 to 5,772 s each on 4 vCPUs (AMD EPYC, Intel Xeon).", "r²SCAN relaxation, 128 runs (174 atoms): 139 to 947 s each on 16 vCPUs (AMD EPYC, Intel Xeon).", "HSE06 single point, 4 runs (174 atoms): 534 to 1,585 s each on 16 vCPUs (AMD EPYC, Intel Xeon)."]}